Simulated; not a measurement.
{"formula": "LaScRuGe2", "space_group": "I-4m2", "property": "orbital make-up of the electronic states", "method": {"name": "r²SCAN, with Löwdin's projections of the states", "program": "our DFT code", "known_error": "In our tests on 61 crystals, our DFT code and VASP agreed within 0.05 eV on a centre and 1 point on a share nine times in ten, but another choice of orbitals often changes a share by 10 to 60% of itself, and typically moves a centre by 0.1 eV, or by 0.3 for an early metal's d and 0.7 for a metal's p."}, "notes": ["Our DFT code projects the states on free atoms' orbitals, made orthogonal by Löwdin's method, and our own script averages over energy, so counts and shares are approximate.", "A shell's centre is the mean energy of the middle 80% of its filled states, over all its element's atoms, and its marks are the means around their 10% and 90% points. Its count includes its share of the bonds, so a formally empty shell has one too.", "Energies are from the Fermi level, and states are counted down to −12 eV, or −17 for La 5d, Sc 3d, Ge 4s and Ge 4p. A shell may have gaps between its marks, so its centre is a mean and needn't be a level. Weight in a distant band can pull a mark far out, and the centre too.", "Densities of states are of both spins, and are converged to about 5%, except beside narrow peaks and in dips. Those at the Fermi level are averaged over about 0.1 eV, so beside a steep edge they take in its tail.", "The rest of the states lies in shells that aren't named, such as most elements' outer s, or in no orbital, as between the atoms. Most metals' empty p shells aren't projected on, so their neighbours' counts and shares take in part of that weight.", "The d shells of La and Sc are wide enough to take in part of the neighbours' states, so their weight in the filled states and at the Fermi level can be too high.", "The f shell of La is empty in the free atom, so its count is mixed in from other states, and its weight in the filled states and at the Fermi level depends much on the projection."], "structure": {"cell": {"a": 4.167, "c": 11.715}, "sites": [["La", "2a", 0, 0, 0], ["Sc", "2c", 0, 0.5, 0.25], ["Ru", "2d", 0, 0.5, 0.75], ["Ge", "4e", 0, 0, 0.3894]], "relaxed_in": "r²SCAN", "starting_structure": "a calculated one from the Alexandria database"}, "values": {"filled_shells": {"La 5d": {"electrons_per_atom": 2.2, "centre_eV": -2.31, "lower_mark_eV": -7.6, "upper_mark_eV": -0.4}, "La 4f": {"electrons_per_atom": 0.2, "centre_eV": -1.68, "lower_mark_eV": -5.1, "upper_mark_eV": -0.3}, "Sc 3d": {"electrons_per_atom": 1.8, "centre_eV": -1.87, "lower_mark_eV": -5.8, "upper_mark_eV": -0.5}, "Ru 4d": {"electrons_per_atom": 7.5, "centre_eV": -1.84, "lower_mark_eV": -3.4, "upper_mark_eV": -0.6}, "Ge 4s": {"electrons_per_atom": 1.3, "centre_eV": -8.7, "lower_mark_eV": -9.8, "upper_mark_eV": -5.8}, "Ge 4p": {"electrons_per_atom": 3.0, "centre_eV": -2.63, "lower_mark_eV": -5.2, "upper_mark_eV": -0.9}}, "states_at_the_fermi_level_per_eV_per_atom": 0.56, "mean_states_per_eV_per_atom_in_ranges_from_the_fermi_level": {"−1.5 to 0 eV": 0.83, "−0.3 to 0 eV": 0.53, "0 to 0.3 eV": 0.58, "0 to 1.5 eV": 0.51}, "shares_at_the_fermi_level_percent": {"Ru 4d": 33, "La 5d": 27, "Ge 4p": 17, "Sc 3d": 13, "La 4f": 2, "Ge 4s": 2, "the rest": 6}, "states_at_the_fermi_level_per_eV_per_atom_of_its_element": {"La 5d": 0.76, "La 4f": 0.063, "Sc 3d": 0.35, "Ru 4d": 0.92, "Ge 4s": 0.031, "Ge 4p": 0.24}}, "ground_state": {"method": "r²SCAN", "program": "our DFT code", "energy_above_hull_meV_per_atom": 81, "magnetic_order": "none"}, "notes_on_the_results": {"notes": ["Within 1.5 eV of the Fermi level the density of states, per eV and atom and averaged over about 0.1 eV, is highest (1.52) at −1.00 eV. It stays above half of that from −1.33 to −0.63 eV. Within 1.5 eV of the Fermi level it is lowest (0.20) at +0.70 eV."]}, "run_times": {"this_property": ["Our DFT code, r²SCAN single point with density of states (5 atoms, 9×9×9 k-mesh, 17×17×17 k-mesh for the density of states): 74 s on 4 vCPUs (Intel Xeon)."]}}